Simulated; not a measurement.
{"material": "amorphous B₂₇N₂₇H₂₄Si₂₂ at 2.616 g/cm³", "family": "covalent amorphous films", "design": {"base": "Si", "second": "B", "second_percent": 27, "third": "N", "third_percent": 27, "fourth": "H", "fourth_percent": 24, "packing": 101}, "nominal_atomic_percent": {"B": 27.0, "H": 24.0, "N": 27.0, "Si": 22.0}, "method": "One cell of this glass, which learned potentials quenched from the melt and DFT then relaxed. One cell's values scatter about the glass's. Springs hindered gas molecules from forming while it was hot, and where there is Si they also hinder any O from bonding to C or H. The density is an input. So fast a quench leaves far more dangling bonds than a real film has, and the composition may really crystallise or unmix. VASP then calculated the cells in r²SCAN+rVV10 at one k-point, without spin. A cell counts as relaxed if no force is over 0.15 eV/Å. A learned potential proposes how the ions follow a strain or a field, and directions in which it slides are pinned. That can leave one cell's modulus a fifth too high. The moduli are Voigt's averages, an upper bound. Neighbours are counted within 0.4 Å of the sum of their covalent radii but not across four-membered rings, and their means are over the atoms other than hydrogen. The mean bond length averages each kind of bond's median, and leaves out bonds to hydrogen. The formation energy is from the elements' crystals and molecules, whose runs had their own cutoff and k-meshes, with no correction. The electrons' responses are plain r²SCAN's. The spectrum is of independent electrons on a finer mesh, with the empty bands raised by HSE06's shift. The index is at 633 nm, from ε∞ in a finite field, with that spectrum's dispersion. A defect's absorption can pull a cell's index below √ε∞.", "check_against_measurements": {"summary": "Against measurements on deposited films, at their measured densities, this method's mean error, and its root-mean-square error in a change, were: Young's modulus 15% high and 31% (9 cases, and 4 with no value); index 31% high and 76% (10 cases, and 7 with no value); dielectric constant κ 4% low and 23% (13 cases, and 1 with no value). Over amorphous materials of all sorts, they were 1% high and 2% for 50 bond lengths, and 1% high and 13% for 53 coordination numbers. The index did no better than predicting no change. No formation energy or thermal conductivity was compared.", "properties": {"Young's modulus": {"bar": "missed, with an error in a change of 31%, against a bar of 22% and 143% for predicting no change", "least_change_taken_as_resolved": "37%"}, "dielectric constant κ": {"bar": "missed, with an error in a change of 23%, against a bar of 15% and 40% for predicting no change", "least_change_taken_as_resolved": "27%"}, "mean bond length": {"bar": "missed, with an error in a change of 2.7% among films, against a bar of 2% and 22% for predicting no change", "least_change_taken_as_resolved": "4%"}, "mean coordination number": {"bar": "missed, with an error in a change of 13% (15% among films), against a bar of 10% and 69% for predicting no change", "least_change_taken_as_resolved": "17%"}}, "failed": {"refractive index": "an error in a change of 76%, against a bar of 3.5% and 18% for predicting no change"}}, "atoms_in_the_cell": {"B": 33, "H": 30, "N": 33, "Si": 27}, "density_g_per_cm3": 2.616, "youngs_modulus_gpa": 206.597, "mean_coordination": 4.086, "mean_bond_length_angstrom": 1.754, "formation_energy_ev_per_atom": -0.39, "pressure_gpa": 8.106, "static_dielectric_constant": 10.283, "refractive_index": 2.366, "bulk_modulus_gpa": 147.819, "shear_modulus_gpa": 81.526, "electronic_dielectric_constant": 5.792, "hse06_gap_between_levels_at_gamma_ev": 1.13, "failures": [], "structure_from_the_learned_potential": {"cubic_cell_side_angstrom": 10.067, "positions_angstrom": {"B": [[9.986, 6.225, 1.455], [0.759, 3.947, 0.339], [1.33, 0.197, 2.762], [4.173, 9.604, 5.042], [9.686, 7.007, 6.47], [4.814, 5.047, 1.931], [7.323, 4.461, 1.129], [1.021, 7.699, 5.613], [7.109, 3.779, 9.684], [3.639, 6.813, 5.237], [4.654, 4.509, 3.617], [5.472, 6.27, 0.773], [5.796, 9.886, 5.976], [4.321, 8.059, 4.301], [4.606, 3.551, 0.823], [6.301, 3.008, 0.919], [4.411, 4.268, 9.049], [5.486, 7.495, 9.527], [3.371, 5.219, 2.775], [6.478, 5.696, 1.935], [1.207, 2.555, 4.739], [2.603, 1.94, 6.822], [2.407, 6.421, 7.221], [6.783, 8.642, 9.638], [5.577, 3.066, 9.448], [8.709, 7.411, 8.649], [8.215, 2.682, 9.133], [5.695, 8.837, 4.685], [4.135, 5.212, 0.37], [6.128, 4.005, 2.278], [6.214, 4.092, 6.722], [5.293, 5.802, 9.227], [6.043, 4.447, 8.448]], "H": [[5.076, 7.51, 0.759], [4.455, 3.361, 3.72], [4.401, 8.042, 2.977], [4.69, 2.328, 4.926], [7.687, 5.87, 5.507], [3.025, 5.596, 0.418], [3.184, 4.043, 5.726], [6.496, 3.47, 3.277], [7.815, 2.682, 4.431], [6.314, 7.347, 7.179], [0.054, 6.665, 2.718], [1.721, 0.319, 3.886], [6.558, 9.596, 0.26], [7.418, 6.049, 9.471], [5.727, 8.58, 1.885], [4.809, 0.281, 1.634], [8.798, 6.381, 1.452], [1.979, 5.335, 6.939], [3.741, 2.883, 1.252], [2.608, 0.326, 2.317], [5.571, 2.0, 8.956], [5.467, 0.203, 8.938], [8.966, 10.038, 1.616], [3.481, 4.068, 8.346], [3.678, 1.795, 3.059], [0.48, 8.232, 7.963], [7.278, 3.821, 6.156], [1.273, 4.131, 8.436], [5.718, 9.518, 7.117], [4.67, 6.485, 6.005]], "N": [[8.132, 8.653, 9.112], [2.538, 6.794, 8.557], [7.054, 0.625, 2.79], [0.59, 9.931, 9.696], [4.013, 1.739, 7.188], [8.267, 1.375, 9.763], [3.176, 1.109, 9.842], [1.197, 5.274, 4.35], [1.082, 9.169, 6.05], [2.872, 8.575, 0.669], [10.057, 7.331, 8.036], [6.549, 1.079, 5.769], [9.245, 0.644, 7.299], [2.308, 1.918, 5.393], [9.178, 5.528, 6.424], [8.027, 8.067, 3.04], [9.039, 0.259, 4.461], [0.646, 7.076, 0.52], [8.899, 3.209, 7.985], [8.713, 4.983, 3.701], [0.339, 4.737, 1.569], [1.313, 2.855, 3.297], [8.624, 8.145, 6.153], [0.093, 3.026, 5.545], [8.172, 6.124, 8.8], [3.337, 9.273, 8.005], [8.939, 2.364, 2.235], [0.979, 2.546, 0.519], [0.696, 8.92, 2.51], [1.503, 2.015, 7.793], [6.927, 6.358, 4.983], [2.603, 7.372, 6.155], [0.908, 4.676, 9.209]], "Si": [[8.809, 4.074, 2.231], [3.14, 7.104, 2.969], [6.935, 7.885, 5.954], [3.607, 1.269, 4.428], [3.571, 8.023, 9.149], [1.547, 1.394, 9.435], [9.042, 0.094, 8.961], [7.631, 6.375, 3.332], [1.054, 7.456, 3.624], [2.919, 5.109, 4.749], [3.493, 0.074, 1.059], [7.59, 1.257, 4.378], [1.017, 6.35, 9.126], [9.952, 2.233, 7.085], [6.54, 9.053, 2.987], [1.591, 4.456, 2.816], [9.503, 9.627, 5.991], [9.768, 4.681, 5.059], [4.156, 0.639, 8.486], [0.521, 1.897, 2.107], [1.11, 8.685, 0.754], [5.555, 5.264, 5.276], [5.457, 2.285, 6.335], [8.188, 4.776, 7.696], [7.585, 1.625, 1.377], [9.064, 9.411, 2.944], [2.794, 9.108, 6.395]]}}, "structure_relaxed_by_dft": {"cubic_cell_side_angstrom": 10.067, "positions_angstrom": {"B": [[9.997, 6.222, 1.464], [0.774, 3.943, 0.353], [1.321, 0.197, 2.755], [4.182, 9.583, 5.02], [9.68, 6.979, 6.487], [4.758, 5.096, 1.876], [7.321, 4.477, 1.147], [1.039, 7.627, 5.624], [7.135, 3.787, 9.694], [3.774, 6.748, 5.317], [4.714, 4.436, 3.527], [5.484, 6.279, 0.698], [5.821, 9.867, 5.965], [4.362, 8.021, 4.303], [4.57, 3.581, 0.748], [6.274, 3.026, 0.92], [4.417, 4.328, 8.971], [5.419, 7.571, 9.504], [3.353, 5.174, 2.796], [6.466, 5.745, 1.897], [1.184, 2.537, 4.747], [2.599, 1.927, 6.818], [2.398, 6.404, 7.245], [6.76, 8.669, 9.624], [5.584, 3.1, 9.419], [8.699, 7.439, 8.649], [8.192, 2.661, 9.15], [5.691, 8.843, 4.667], [4.096, 5.236, 0.301], [6.099, 4.054, 2.274], [6.199, 4.094, 6.696], [5.256, 5.847, 9.179], [6.092, 4.479, 8.465]], "H": [[5.115, 7.53, 0.766], [4.479, 3.293, 3.596], [4.611, 7.774, 3.022], [4.673, 2.345, 4.924], [7.664, 5.865, 5.544], [2.979, 5.619, 0.418], [3.294, 3.977, 5.702], [6.494, 3.602, 3.32], [7.794, 2.704, 4.398], [6.325, 7.357, 7.222], [0.096, 6.642, 2.779], [1.745, 0.313, 3.864], [6.583, 9.593, 0.319], [7.412, 6.097, 9.506], [5.714, 8.609, 1.87], [4.782, 0.236, 1.704], [8.814, 6.371, 1.543], [1.931, 5.328, 6.979], [3.719, 2.912, 1.23], [2.489, 0.438, 2.164], [5.596, 2.034, 8.907], [5.511, 0.215, 8.902], [8.992, 10.026, 1.585], [3.509, 4.049, 8.248], [3.63, 1.78, 3.055], [0.485, 8.217, 7.938], [7.253, 3.885, 6.105], [1.275, 4.137, 8.449], [5.685, 9.512, 7.103], [4.751, 6.619, 6.173]], "N": [[8.114, 8.678, 9.08], [2.494, 6.826, 8.57], [7.076, 0.619, 2.781], [0.593, 9.957, 9.701], [4.013, 1.736, 7.166], [8.255, 1.347, 9.775], [3.215, 1.096, 9.826], [1.242, 5.208, 4.424], [1.094, 9.12, 6.028], [2.816, 8.581, 0.691], [10.036, 7.33, 8.028], [6.544, 1.073, 5.763], [9.267, 0.632, 7.292], [2.296, 1.902, 5.393], [9.133, 5.52, 6.459], [8.02, 8.07, 3.025], [9.048, 0.265, 4.454], [0.594, 7.087, 0.519], [8.891, 3.184, 7.998], [8.735, 5.004, 3.724], [0.341, 4.736, 1.581], [1.267, 2.844, 3.312], [8.637, 8.143, 6.125], [0.08, 3.013, 5.558], [8.19, 6.156, 8.859], [3.318, 9.291, 7.973], [8.925, 2.362, 2.218], [1.002, 2.539, 0.534], [0.691, 8.922, 2.512], [1.507, 2.019, 7.799], [6.906, 6.364, 5.007], [2.623, 7.303, 6.145], [0.88, 4.665, 9.22]], "Si": [[8.799, 4.069, 2.25], [3.181, 7.037, 3.101], [6.95, 7.887, 5.993], [3.599, 1.256, 4.426], [3.552, 8.053, 9.161], [1.577, 1.395, 9.436], [9.036, 0.091, 8.956], [7.619, 6.381, 3.346], [1.064, 7.5, 3.604], [2.986, 5.06, 4.754], [3.503, 0.045, 1.043], [7.599, 1.267, 4.379], [0.988, 6.346, 9.128], [9.949, 2.231, 7.097], [6.532, 9.06, 2.977], [1.581, 4.443, 2.852], [9.525, 9.617, 5.977], [9.768, 4.681, 5.104], [4.183, 0.632, 8.457], [0.496, 1.892, 2.112], [1.08, 8.692, 0.741], [5.485, 5.297, 5.306], [5.449, 2.31, 6.324], [8.176, 4.767, 7.809], [7.558, 1.624, 1.357], [9.042, 9.43, 2.933], [2.793, 9.057, 6.371]]}}, "run_times": ["melt and quenches on learned NEPs in LAMMPS, and an anneal on PET-MAD-S 1.6, 6 runs (118 to 123 atoms): 6,238 to 6,850 s each on 4 vCPUs (AMD EPYC).", "r²SCAN+rVV10 relaxation in VASP, 5 runs (118 to 123 atoms): 349 to 956 s each on 16 vCPUs (AMD EPYC, Intel Xeon).", "r²SCAN response to a field in VASP, 3 runs (118 to 123 atoms): 480 to 1,292 s each on 16 vCPUs (Intel Xeon).", "r²SCAN+rVV10 force constants in VASP, 3 runs (118 to 123 atoms): 428 to 759 s each on 16 vCPUs (AMD EPYC, Intel Xeon).", "r²SCAN+rVV10 elastic constants in VASP, 5 runs (118 to 123 atoms): 488 to 995 s each on 16 vCPUs (AMD EPYC, Intel Xeon).", "HSE06 levels in VASP, 3 runs (118 to 123 atoms): 53 to 98 s each on 16 vCPUs (AMD EPYC, Intel Xeon).", "r²SCAN optical spectrum in VASP, 3 runs (118 to 123 atoms): 235 to 416 s each on 16 vCPUs (AMD EPYC, Intel Xeon)."]}